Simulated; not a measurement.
{"formula": "K2OsF6", "space_group": "P-3m1", "property": "magnetic ground state among collinear orders", "method": {"name": "r²SCAN", "program": "dft", "known_error": "On insulators without a U in our tests, it told rightly whether a magnet has a net moment or is an antiferromagnet in 124 of 135, missed measured ordered moments by 0.4 μB on average, and gave an order to 9 of 22 that really have none. Its competing phases and elements may have used any of our builds. Put on one zero, their energies agreed within 0.13 meV per atom in nine of ten, but about one magnetic run in fifty ended in another state."}, "notes": ["The moments are spins alone, and a site's is that within a sphere whose radius is about 0.4 of its atom's shortest bond. That holds only a third to three quarters of a 4d or 5d ion's spin.", "The values with spin–orbit coupling rest on a further run, with no atom moved and the spins started along c. All the others leave it out.", "With spin–orbit coupling a gap in r²SCAN is usually too narrow, so it needn't be nearer the real one than the gap without.", "The magnetic orders were compared without spin–orbit coupling, which is strong on Os, and can change which is lowest."], "caution": "Some of these results are doubtful; see the notes after them.", "structure": {"cell": {"a": 5.873, "c": 4.439}, "sites": [["K", "2d", "1/3", "2/3", 0.2891], ["Os", "1a", 0, 0, 0], ["F", "6i", 0.1652, 0.8348, 0.7767]], "relaxed_in": "r²SCAN", "starting_structure": "a calculated one, made by putting other elements into a structure from the Materials Project or the Crystallography Open Database and relaxing it with the learned potential PET-OMat"}, "values": {"magnetic_order": "antiferromagnetic", "kind_of_order_is_decided_in_this_method": false, "net_moment_μB_per_formula_unit": 0.0, "site_moments_μB": {"Os": [1.04, -1.04], "F": [0.06, -0.06]}, "with_spin_orbit": {"sizes_of_spin_moments_μB": {"Os": 0.93}}, "without_it_on_the_same_k_points": {"sizes_of_spin_moments_μB": {"Os": 1.04}}, "list_of_orders": [{"order": "the ground state's order (spins opposed in all of the Os–Os pairs at 4.44 Å and 2/3 at 5.87 Å)", "energy_meV_per_magnetic_atom": -0.8}, {"order": "spins opposed in none of the Os–Os pairs at 4.44 Å and 2/3 at 5.87 Å", "energy_meV_per_magnetic_atom": -0.6}, {"order": "spins opposed in all of the Os–Os pairs at 4.44 Å and none at 5.87 Å", "energy_meV_per_magnetic_atom": -0.2}, {"order": "parallel spins", "energy_meV_per_magnetic_atom": 0}]}, "ground_state": {"method": "r²SCAN", "program": "dft", "energy_above_hull_meV_per_atom": 0}, "notes_on_the_results": {"notes": ["By their coarse meshes of k-points, the list's energies can be several meV off.", "The lowest orders that were compared lie within 1 meV per magnetic atom of each other, so in this method the crystal would order only below about 10 K, if at all, unless other pairs of spins couple more strongly.", "Learned potentials relaxed some other structures of this formula and put them higher, and DFT didn't calculate them, so one may still be lower.", "The magnetic order is undecided, since the lowest states are too close to rank with confidence. One of them has a net moment of 2.0 μB per formula unit, and the values are for another. Spins are opposed in all of the Os–Os pairs at 4.44 Å and in 2/3 at 5.87 Å. The spins form alternating (011) layers, 3.3 Å apart.", "This is the lowest state found from five collinear starts. The list's distances and energies, per Os, are from rougher runs with fewer k-points, on the structure relaxed from parallel spins. With the full k-points, and relaxed only where that promised a gain, this state lies 0.8 meV per Os below parallel spins. Relaxing this order promised next to no gain, so its structure is the one to which the parallel start relaxed. The gap depends on the order: in r²SCAN and on the same k-points, another state, with a net moment of 2.0 μB per formula unit, has a gap that is 0.08 eV narrower. The list leaves out the state without moments, which lies at +995.", "Without a U, the gap in r²SCAN of a compound with moments on an open d shell can be several times too narrow.", "By the formula's charges, its Os has four 5d electrons, and in an octahedron spin–orbit coupling usually leaves such an ion with no moment (J = 0). So the real crystal may well have no moments on Os, and no order of them. In our tests K₂OsBr₆ and Ba₂YIrO₆ kept their moments even with the coupling, though both are really non-magnetic (Warzanowski et al., doi:10.1103/PhysRevB.108.125120, 2023; and Hammerath et al., arXiv:1707.06027, 2017)."]}}